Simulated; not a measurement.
{"formula": "LuPd", "space_group": "Pm-3m", "property": "relaxed structure and ground state", "method": {"name": "vdW-DF2", "program": "VASP 6.6.1", "in_general": "The crystal is relaxed with density functional theory in VASP, a plane-wave PAW code, using vdW-DF2, a nonlocal van der Waals functional, with spin. DFT starts from a learned potential's guess (PET-MAD or PET-OMat) where that lies near the starting structure, and from the starting structure too where the guess goes far. A few collinear magnetic orders are tried wherever a moment survives, and the relaxation keeps the starting symmetry unless such an order lowers it. All this is at 0 K, for perfectly ordered crystals, without zero-point energy, spin–orbit coupling or a Hubbard U. VASP gives the energies, forces and stresses, and our own optimiser moves the atoms and the cell, with the stress corrected for the finite cutoff."}, "values": {"volume_Å3_per_atom": 21.9, "density_g_per_cm3": 10.67, "formation_energy_eV_per_atom": -0.952, "band_gap_eV": 0.0, "magnetic_order": "none"}, "structure": {"cell": {"a": 3.525}, "sites": [["Lu", "1a", 0, 0, 0], ["Pd", "1b", 0.5, 0.5, 0.5]], "relaxed_in": "vdW-DF2", "starting_structure": "a measured one from the Crystallography Open Database", "before_relaxation": {"space_group": "Pm-3m", "cell": {"a": 3.422}, "sites": [["Lu", "1a", 0, 0, 0], ["Pd", "1b", 0.5, 0.5, 0.5]]}}, "measured": ["Measured at an unlisted temperature: a = 3.422 Å (Walter and Wohlleben, Physical Review B 35, 3576, 1987; COD 1523057). The relaxed volume is 9.3% larger."], "notes_on_the_results": {"notes": ["Relaxed LuPd: space group Pm-3m, 2 atoms in the primitive cell, 21.90 Å³ per atom, 10.67 g/cm³", "Neighbours: Lu has 8 Pd at 3.05 Å and 6 Lu at 3.53 Å. Pd has 8 Lu at 3.05 Å and 6 Pd at 3.53 Å.", "Formation energy: −0.952 eV per atom, from hcp Lu (space group P6_3/mmc) and fcc Pd (space group Fm-3m, ferromagnetic in vdW-DF2, unlike the real metal).", "Magnetism: no moments. No lower state came from starting with parallel spins.", "Band gap (vdW-DF2): none, so it is a metal. The density of states at the Fermi level, averaged over about 0.1 eV, is 0.63 per eV per atom."]}, "run_times": {"this_calculation": ["VASP, vdW-DF2 single point, 3 runs (2 atoms, light settings): from 22 s (11×11×11 k-mesh) to 36 s (11×11×11 k-mesh, spin-polarised) on 16 vCPUs (AMD EPYC), summing to 86 s.", "The learned potential PET-OMat, finite-difference Hessian to precondition DFT's relaxation, 2 runs (2 atoms): 7 to 8 s each on 4 vCPUs (AMD EPYC).", "VASP, vdW-DF2 relaxation, 2 runs (2 atoms, 3 steps): 62 s (1,024 k-points) and 1.9 min (2,916 k-points) on 16 vCPUs (Intel Xeon).", "VASP, vdW-DF2 single point with band energies (2 atoms, 11×11×11 k-mesh, bands at 118 k-points): 34 s on 16 vCPUs (AMD EPYC).", "Together these used 80 vCPU-minutes."]}}